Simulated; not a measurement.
{"formula": "Sr2ScO3Cl", "space_group": "P4/nmm", "property": "lattice thermal conductivity", "of": {"temperature_K": 300}, "method": {"name": "harmonic phonons by finite displacements in r²SCAN", "program": "Our DFT code for the forces and phonopy 4.13 for the interpolation, with our own scripts for the force constants and sums", "known_error": "In our tests of r²SCAN, 11 of 136 crystals with a measured structure had an imaginary mode, and in 7 crystals whose lowest mode was at 20i to 73i cm⁻¹, VASP's lay within 9 cm⁻¹ of it."}, "notes": ["The remaining notes are on the crystal's structure and ground state.", "The gap in r²SCAN is typically 20 to 30% too narrow, by our tests."], "caution": "Some of these results are doubtful; see the notes after them.", "structure": {"origin_choice": 2, "cell": {"a": 4.08, "c": 14.119}, "sites": [["Sr", "2c", 0.25, 0.25, 0.0958], ["Sr", "2c", 0.25, 0.25, 0.3474], ["Sc", "2c", 0.25, 0.25, 0.7863], ["O", "2c", 0.25, 0.25, 0.926], ["O", "4f", 0.75, 0.25, 0.2366], ["Cl", "2c", 0.25, 0.25, 0.5753]], "relaxed_in": "r²SCAN", "starting_structure": "a calculated one from the Open Quantum Materials Database"}, "values": {"conductivity_W_per_m_K": null}, "ground_state": {"method": "r²SCAN", "program": "our DFT code", "energy_above_hull_meV_per_atom": 0, "magnetic_order": "none"}, "notes_on_the_results": {"notes": ["No conductivity was calculated, since the Boltzmann equation needs every phonon to be real.", "There are imaginary modes at 2 of the 12 wavevectors that were calculated. The lowest calculated mode is 61i cm⁻¹ at M. It has 60% of its kinetic energy on O and 38% on Sr, and moves the atoms mostly perpendicular to c. O moves furthest. So the crystal would distort at 0 K, unless zero-point motion prevents it. Heat can make such a structure stable, which harmonic phonons can't show."]}, "run_times": {"this_property": ["Our DFT code, r²SCAN single point, 13 runs (14 atoms, 64 k-points): 13 to 26 s each on 4 vCPUs (AMD EPYC), summing to 5.0 min.", "Our DFT code, r²SCAN single point, 70 runs: from 8 s (28 atoms, 32 k-points) to 36 s (56 atoms, 16 k-points) on 16 vCPUs (AMD EPYC), summing to 26 min.", "Our DFT code, r²SCAN DFPT permittivity and Born charges with their ground state (14 atoms, 36 k-points, further k-points of its own for the field's response): 11 s on 16 vCPUs (AMD EPYC).", "phonopy, phonon spectrum and thermal properties from given force constants (14 atoms): 3 s on 4 vCPUs (AMD EPYC).", "phonopy, phonon density of states from given force constants (14 atoms): 2 s on 4 vCPUs (AMD EPYC).", "Together these used 7.4 vCPU-hours."]}}